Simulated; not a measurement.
{"formula": "CsCeCdSe3", "space_group": "Cmcm", "property": "relaxed structure and ground state", "method": {"name": "revPBE+D3", "program": "dft", "in_general": "The crystal is relaxed with density functional theory in a plane-wave PAW code, using revPBE+D3, with spin. That is revPBE, a GGA functional, with the D3(BJ) correction for dispersion forces. DFT starts from a learned potential's guess (PET-MAD or PET-OMat) where that lies near the starting structure, and from the starting structure too where the guess goes far. A few collinear magnetic orders are tried wherever a moment survives, and the relaxation keeps the starting symmetry unless such an order lowers it. All this is at 0 K, for perfectly ordered crystals, without zero-point energy, spin–orbit coupling or a Hubbard U."}, "notes": ["Ce's 4f electrons are in the valence. Functionals often place such levels poorly, and we haven't tested revPBE+D3 on them."], "caution": "Some of these results are doubtful; see the notes after them.", "values": {"volume_Å3_per_atom": 32.48, "density_g_per_cm3": 5.3, "formation_energy_eV_per_atom": -1.277, "band_gap_eV": 0.26, "least_direct_gap_eV": 0.26, "magnetic_order": "ferromagnetic", "net_spin_moment_μB_per_formula_unit": 1.0, "largest_atomic_spin_moment_μB": 0.99}, "structure": {"cell": {"a": 4.359, "b": 15.808, "c": 11.313}, "sites": [["Cs", "4c", 0, 0.2563, 0.25], ["Ce", "4a", 0, 0, 0], ["Cd", "4c", 0, 0.5398, 0.25], ["Se", "4c", 0, 0.9376, 0.25], ["Se", "8f", 0, 0.3761, 0.5501]], "relaxed_in": "revPBE+D3", "starting_structure": "a measured one from the Crystallography Open Database", "before_relaxation": {"space_group": "Cmcm", "cell": {"a": 4.388, "b": 15.758, "c": 11.424}, "sites": [["Cs", "4c", 0, 0.2578, 0.25], ["Ce", "4a", 0, 0, 0], ["Cd", "4c", 0, 0.5401, 0.25], ["Se", "4c", 0, 0.9396, 0.25], ["Se", "8f", 0, 0.3764, 0.5535]]}}, "measured": ["Measured at 153 K: a = 4.388 Å, b = 15.758 Å and c = 11.424 Å (Mitchell et al., Inorganic Chemistry, 2003; COD 4313789). The relaxed volume is 1.3% smaller. In the measured cell, the relaxed fractional coordinates put every atom within 0.04 Å of its measured place."], "notes_on_the_results": {"notes": ["Relaxed CsCeCdSe₃: space group Cmcm, 12 atoms in the primitive cell, 32.48 Å³ per atom, 5.30 g/cm³", "Neighbours: Cs has 8 Se (2 at 3.60, 4 at 3.77 and 2 at 3.89 Å). Ce has 6 Se (4 at 2.99 and 2 at 3.00 Å) [CeSe₆ octahedron, angles 86 to 94°]. Cd has 4 Se (2 at 2.62 and 2 at 2.71 Å) [CdSe₄ tetrahedron, angles 107 to 119°]. Se1 has 2 Cd at 2.71 Å (107° apart), 2 Ce at 3.00 Å and 2 Cs at 3.60 Å. Se2 has 1 Cd at 2.62 Å, 2 Ce at 2.99 Å and 3 Cs (2 at 3.77 and 1 at 3.89 Å). The shortest Ce–Cd distance is 3.63 Å.", "Formation energy: −1.277 eV per atom, from bcc Cs (space group Im-3m), fcc Ce (space group Fm-3m), hcp Cd (space group P6_3/mmc) and trigonal Se (space group P3_121).", "Magnetism: undecided, since the lowest states are too close to rank with confidence. One has opposed spins and no net moment, and the results here are for another, which is ferromagnetic, with a net moment of 1.00 μB per formula unit (μ₀M = 0.060 T). The pairs that Se bridges at over 140° are Ce–Se–Ce at 5.66 Å (142°). The moments within atomic spheres, whose radii are about 0.4 of each atom's shortest bond and so grow with it, are Ce 0.99 μB.", "This is the lowest state found from ten collinear starts. On the structure relaxed from parallel spins, rougher runs with fewer k-points give the states these energies in meV per Ce, by the share of Ce–Ce pairs that are opposed: none at 4.36 Å, none at 5.66 Å and all at 8.20 Å, 0.0; parallel, 0; none at 4.36 Å, half at 5.66 Å and none at 8.20 Å, 0.0; none at 4.36 Å, half at 5.66 Å and all at 8.20 Å, 0.0; none at 4.36 Å, all at 5.66 Å and none at 8.20 Å, +0.1. In the rougher runs, an opposed order at +0.1 meV per Ce has a gap in revPBE+D3 that is 0.14 eV wider than parallel spins'. The list leaves out further states, from +0.1 up.", "Band gap (revPBE+D3): 0.26 eV, direct, at the zone-boundary point k = (0.5, 0.5, 0). Both edges belong to the majority spin. Here k is in the reciprocal axes of the conventional cell."]}, "run_times": {"this_calculation": ["revPBE+D3 single point, 10 runs: from 14 s (12 atoms, 48 k-points, light settings) to 3.5 min (12 atoms, 120 k-points, spin-polarised) on 4 vCPUs, summing to 16 min.", "revPBE+D3 single point, 5 runs (spin-polarised): from 97 s to 3.5 min (both of those: 24 atoms, 24 k-points, light settings) on 16 vCPUs, summing to 11 min.", "revPBE+D3 relaxation (12 atoms, 81 k-points, spin-polarised, 6 steps): 44 s on 16 vCPUs (AMD EPYC).", "revPBE+D3 single point, with its SCF unconverged (12 atoms, 160 k-points, spin-polarised): 8.4 min on 4 vCPUs (Intel Xeon).", "revPBE+D3 single point with band energies, 2 runs (12 atoms, 120 k-points, spin-polarised): 40 s (bands at 17 k-points) and 49 s (bands at 83 k-points) on 16 vCPUs (AMD EPYC).", "s-dftd3, D3 dispersion energies at several volumes (12 atoms): 2 s on 4 vCPUs (Intel Xeon).", "Together these used 5.2 vCPU-hours."]}}